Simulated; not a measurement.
{"formula": "CoPd2Te2", "space_group": "Ibam", "property": "band gap", "method": {"name": "HSE06, without phonons or spin–orbit coupling", "program": "dft", "known_error": "In our tests HSE06 left no gap in two magnets that are measured to have one of about 1 eV or more."}, "notes": ["The calculation keeps the crystal's symmetry, so it could miss a gap that needs orbitals or charges to order, or atoms to pair.", "The remaining notes are on the crystal's structure and ground state.", "r²SCAN puts the magnetic metals Cr, Fe and Co too low in energy beside many of their compounds, so this crystal's energy above the hull may be too high."], "caution": "Some of these results are doubtful; see the notes after them.", "structure": {"cell": {"a": 6.307, "b": 11.15, "c": 5.219}, "sites": [["Co", "4a", 0, 0, 0.25], ["Pd", "8j", 0.1319, 0.3935, 0], ["Te", "8j", 0.2163, 0.1422, 0]], "relaxed_in": "r²SCAN", "starting_structure": "a calculated one from the Materials Project"}, "values": {"band_gap_eV": 0.0, "sizes_of_the_largest_moments_within_atomic_spheres_μB": {"Co": 1.7}}, "ground_state": {"method": "r²SCAN", "program": "dft", "energy_above_hull_meV_per_atom": 72, "band_gap_eV": 0.0, "band_gap_with_spin_orbit_eV": 0.0, "magnetic_order": "antiferromagnetic", "kind_of_order_is_decided_in_this_method": false}, "notes_on_the_results": {"notes": ["HSE06's state is the lower of two that were found with the d or f orbitals filled differently, by 1 meV per atom.", "The moments change markedly in HSE06: one on Co is 1.70 μB, against 0.43 μB in r²SCAN.", "The remaining notes are on the crystal's structure and ground state.", "The magnetic order is undecided, since the lowest states are too close to rank with confidence. DFT often gives a metal weak moments that the real one lacks, so this one's may not be real."]}, "run_times": {"this_property": ["HSE06 single point with band energies, 2 runs (20 atoms, 48 k-points, bands at 11 k-points, spin-polarised): 65 min to 3.1 h each on 32 vCPUs (AMD EPYC).", "PBEsol+U single point, 6 runs (20 atoms, 8 k-points, spin-polarised): 71 s to 8.0 min each on 4 vCPUs (Intel Xeon), summing to 27 min.", "PBEsol+U search for the lowest filling of the orbitals (20 atoms, 8 k-points, spin-polarised, light settings): 11 min on 4 vCPUs (Intel Xeon).", "Together these used 137 vCPU-hours."]}}